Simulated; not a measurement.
{"formula": "LaCo3B2", "space_group": "P6/mmm", "property": "altermagnetism and spin splitting", "method": {"name": "r²SCAN", "program": "dft", "known_error": "Its classing of a given order agreed with a second analysis for all 137 antiferromagnets in our tests, so it is as sure as the calculated order and structure."}, "notes": ["The remaining notes are on the crystal's structure and ground state.", "r²SCAN puts the magnetic metals Cr, Fe and Co too low in energy beside many of their compounds, so one that has been made can seem unstable, most of all where that element is among its competing phases.", "A non-collinear magnetic order, of which none was calculated, may be lower.", "r²SCAN can give a metal moments that are too large, or that the real one lacks, and can choose the wrong order."], "structure": {"cell": {"a": 5.182, "c": 2.942}, "sites": [["La", "1a", 0, 0, 0], ["Co", "3g", 0.5, 0, 0.5], ["B", "2c", "1/3", "2/3", 0]], "relaxed_in": "r²SCAN", "starting_structure": "a calculated one from the Open Quantum Materials Database"}, "values": {"is_altermagnet": false, "largest_spin_moment_within_a_sphere_μB": 0.72}, "ground_state": {"method": "r²SCAN", "program": "dft", "energy_above_hull_meV_per_atom": 92, "magnetic_order": "antiferromagnetic"}, "notes_on_the_results": {"notes": ["In the calculated order, spins are opposed in 2/3 of the Co–Co pairs at 2.59 Å and in none at 2.94 Å. The real crystal's pattern can be another.", "It isn't an altermagnet, since a translation takes one spin's atoms to the other's, which makes the two spins' bands the same at every k-point. None of the orders that were searched is one."]}}